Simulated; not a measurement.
{"formula": "CuScSnSe3", "space_group": "Pnma", "property": "Bader charges", "method": {"name": "r²SCAN, with Bader's analysis of the density", "program": "our DFT code", "known_error": "In our tests on over 100 crystals, our DFT code's and VASP's mean charges of an element differed by 0.01 e in the median, and by about 0.3 e at most, in perchlorates, where our DFT code's match a calculation with all the electrons."}, "notes": ["Sites are numbered by element in the order of the structure's list, and are given only where an element's atoms differ by 0.05 e or more.", "A Bader charge is not an oxidation state: in a salt it's usually smaller, and in an alloy it also counts how the atoms share the space.", "Our own script averages the atoms' charges, and gives any maximum of the density on a bond between two like atoms of a non-metal or metalloid to those atoms.", "The values leave out spin–orbit coupling.", "The remaining notes are on the crystal's structure and ground state.", "r²SCAN puts Cu's and Ag's filled d levels too high, so such a compound's gap is typically 0.6 to 1.1 eV too narrow, and can close."], "structure": {"cell": {"a": 9.972, "b": 3.947, "c": 14.482}, "sites": [["Cu", "4c", 0.1456, 0.25, 0.1276], ["Sc", "4c", 0.3393, 0.25, 0.4598], ["Sn", "4c", 0.4508, 0.25, 0.8405], ["Se", "4c", 0.225, 0.25, 0.2874], ["Se", "4c", 0.3272, 0.25, 0.0171], ["Se", "4c", 0.4941, 0.25, 0.6128]], "relaxed_in": "r²SCAN", "starting_structure": "a calculated one from the Open Quantum Materials Database"}, "values": {"mean_charges_e": {"Cu": 0.39, "Sc": 1.77, "Sn": 0.95, "Se": -1.04}, "charges_of_unlike_sites_e": {"Se1": -0.93, "Se2": -1.07, "Se3": -1.11}, "mean_basin_volumes_Å3": {"Cu": 14.4, "Sc": 10.9, "Sn": 27.0, "Se": 30.1}}, "ground_state": {"method": "r²SCAN", "program": "our DFT code", "energy_above_hull_meV_per_atom": 24, "magnetic_order": "none"}, "run_times": {"this_property": ["Our DFT code, r²SCAN single point with Bader charges (24 atoms, 72 k-points): 32 s on 16 vCPUs (AMD EPYC)."]}}